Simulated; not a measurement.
{"formula": "CrSn3(PO4)6", "space_group": "R3", "property": "surface energy and band edges", "of": {"face": "(0 1 -1 2)", "terminations": ["O, with half a plane of O at 0.21 Å and O at 1.10 Å beneath it as cut", "half a plane of O, with O at 0.41 Å beneath it as cut"]}, "method": {"name": "r²SCAN on a slab, with HSE06 for the band edges that are marked so", "program": "dft", "known_error": "We haven't tested such a face's values against measurement."}, "notes": ["The slab has no spin, so any moment that Cr would take up at the face is left out.", "The cut isn't flat, but goes round some atoms.", "The cut breaks 4.0 Sn–O (1.99 to 2.03 Å) and 1.3 Cr–O (1.80 Å) bonds per nm², for the two new faces together.", "The slab's two sides differ, so its energy and stress are their means, and any pair of numbers is in the order of the terminations.", "The slab is bare and stoichiometric. A learned potential (PET-OMat) chose its cut and starting positions, from which r²SCAN relaxed it, with its middle held. A reconstruction may have been missed.", "The values leave out spin–orbit coupling."], "caution": "Some of these results are doubtful; see the notes after them.", "structure": {"cell": {"a": 8.418, "c": 22.153}, "sites": [["Cr", "3a", 0, 0, -0.0013], ["Sn", "3a", 0, 0, 0.211], ["Sn", "3a", 0, 0, 0.5], ["Sn", "3a", 0, 0, 0.7169], ["P", "9b", 0.0029, 0.2835, 0.106], ["P", "9b", 0.0131, 0.7214, 0.6067], ["O", "9b", 0.0098, 0.8088, 0.6657], ["O", "9b", 0.0003, 0.179, 0.047], ["O", "9b", 0.0088, 0.8326, 0.9506], ["O", "9b", 0.0602, 0.84, 0.2629], ["O", "9b", 0.0841, 0.8565, 0.5542], ["O", "9b", 0.1526, 0.453, 0.4323], ["O", "9b", 0.1865, 0.446, 0.8244], ["O", "9b", 0.2012, 0.4357, 0.1155]], "relaxed_in": "r²SCAN", "starting_structure": "a calculated one from the Alexandria database", "slab": {"atoms": 102, "thickness_A": 18.3, "surface_cell": {"a": 8.42, "b": 8.84, "gamma": 90.0}}}, "values": {"mean_surface_energy_J_per_m2": 0.79, "ionisation_energy_eV": null, "electron_affinity_eV": null, "mean_tensile_surface_stress_averaged_over_directions_N_per_m": 1.1, "outer_atoms_move_out_from_slab_middle_A": [{"O": 0.18}, {"O": -0.01}]}, "ground_state": {"method": "r²SCAN", "program": "dft", "energy_above_hull_meV_per_atom": 68, "magnetic_order": "none"}, "notes_on_the_results": {"notes": ["Once relaxed, the slab seems to have an electric field inside, which tilts its levels from one face to the other. So its levels are unreliable, and aren't given as values.", "The surface energy isn't converged with thickness: a thinner slab gives 0.86 J/m².", "The slab has a gap of at most 0.3 eV, because its faces have states of their own or charge passes between them. Moments or a larger reconstruction could widen the gap and lower the energy.", "The surface stress isn't converged with thickness: a thinner slab gives 1.5 N/m.", "The remaining notes are on the crystal's structure and ground state.", "At its size, the gap in r²SCAN is typically 20 to 40% too narrow, by our tests, and can be under half the real one."]}, "run_times": {"this_property": ["The learned potential PET-OMat, first guess at the structure, which DFT may not use (34 atoms): 11 s on 4 vCPUs (Intel Xeon).", "The learned potential PET-OMat, screening and relaxations of candidate slabs, 4 runs: from 2.4 min (at most 128 atoms, 1 face) to 11 min (at most 128 atoms, 9 faces) on 16 vCPUs (AMD EPYC), summing to 26 min.", "r²SCAN single point, 21 runs: from 21 s (34 atoms, 96 k-points) to 8.7 min (102 atoms, 49 k-points, cell with vacuum) on 16 vCPUs, summing to 54 min.", "r²SCAN relaxation in a fixed cell, 9 runs (cell with vacuum): from 35 s (68 atoms, 25 k-points, 5 steps) to 16 min (102 atoms, 25 k-points, 20 steps) on 16 vCPUs, summing to 28 min.", "r²SCAN single point with band energies, 4 runs: from 11 s (34 atoms, 50 k-points, bands at 1 k-point) to 14 min (102 atoms, 49 k-points, bands at 20 k-points, cell with vacuum) on 16 vCPUs, summing to 23 min.", "HSE06 single point with band energies (34 atoms, 50 k-points, bands at 4 k-points): 2.1 min on 16 vCPUs (AMD EPYC).", "HSE06 single point (68 atoms, 9 k-points, cell with vacuum): 7.2 min on 16 vCPUs (Intel Xeon).", "Together these used 37 vCPU-hours.", "These runs were for 4 cuts of its faces together."]}}